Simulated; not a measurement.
{"formula": "Mg3Ga7", "space_group": "C2/m", "property": "optical response and colour of a metal", "method": {"name": "r²SCAN", "program": "dft", "known_error": "In our tests on 21 metals, its reflectance near 633 nm missed the measured one by 4 percentage points in the median, but by 19 to 28 in copper, TiN and AuAl₂, and in an earlier test by 38 in VN."}, "notes": ["The spectrum is that of independent particles, without local fields or spin–orbit coupling. The free electrons' damping isn't calculated, but taken as 0.1 eV. The transitions between bands are smeared by 0.1 eV, and their lifetimes, which would smooth peaks and dips, are left out.", "A reflectance is a flat surface's at normal incidence, and the colour is that of its mirror reflection in daylight. They and ε are means over polarisations. The film is free-standing and has that mean ε, and the sunlight is AM1.5G. The sphere is far smaller than the wavelength, and a value for a range is a mean over photon energy.", "The lowest plasmon is taken as the first energy at which ε₁ rises through zero with an ε₂ under 2, or under 5 if that zero is sharp. The strongest peak of energy loss can lie far higher. Over 8 eV ε₁ often grazes zero, so the plasmon can be many eV wide, and another zero could have counted. Its energy hasn't been tested against measurement."], "values": {"unscreened_plasma_energy_of_free_electrons_eV": 8.26, "least_unscreened_plasma_energy_over_polarisations_eV": 7.79, "polarisation_of_plasmon_and_onset": "none, as they are those of the mean ε", "lowest_plasmon_eV": 13.58, "interband_onset_eV": null, "reflectance_percent": {"450 nm": 87, "550 nm": 86, "633 nm": 86, "650 nm": 87}, "permittivity_at_633_nm": {"ε1": -42, "ε2": 24}, "interband_ε2": {"0.5 eV": 188, "0.75 eV": 115, "1 eV": 90, "1.25 eV": 60, "1.5 eV": 40, "2 eV": 22, "3 eV": 7.9, "5 eV": 1.8}, "plasmonic_quality_−ε1/ε2_at_633_nm": 1.7, "colour_CIELAB": {"L*": 94, "a*": 1, "b*": 0, "C*": 1}, "sunlight_absorbed_by_an_opaque_piece_percent": 13, "daylight_through_a_10_nm_film_percent": 10, "width_of_hyperbolic_range_eV": 0.0, "absorption_of_a_small_sphere_in_water_um2_per_um3": {"400 to 700 nm": 4.1, "700 to 1350 nm": 1.0}, "mean_interband_ε2_from_800_to_2500_nm": 91}, "structure": {"cell": {"a": 15.066, "b": 4.15, "c": 5.847, "beta": 100.43}, "sites": [["Mg", "2a", 0, 0, 0], ["Mg", "4i", 0.1931, 0, 0.6063], ["Ga", "2c", 0, 0, 0.5], ["Ga", "4i", 0.2028, 0, 0.1056], ["Ga", "4i", 0.3966, 0, 0.7037], ["Ga", "4i", 0.4044, 0, 0.2]], "relaxed_in": "r²SCAN", "starting_structure": "a calculated one from the Alexandria database"}, "ground_state": {"method": "r²SCAN", "program": "dft", "energy_above_hull_meV_per_atom": 87, "magnetic_order": "none"}, "notes_on_the_results": {"notes": ["The free electrons' plasma energy is 8.26 eV (8.6 along b, 8.4 at 19° from c and 7.8 at 30° from a). With the transitions between bands, the lowest plasmon lies at 13.58 eV, where the mean ε₁ rises through zero and ε₂, with the free electrons' part, is 0.07.", "The mean ε₂ of the transitions between bands is already over 1 at 0.3 eV, the lowest energy that is looked at, so no onset is given. A clear window, in which it stays under 1 just above the plasmon, is looked for only where the plasmon lies under 5 eV.", "At 633 nm, depending on the polarisation, the reflectance runs from 85 to 88%, a contrast of 3 points.", "The absorption of a small sphere of it in water has no strong, clear peak between 0.5 and 5 eV, but rises to 46 μm² per μm³ by 5 eV. The sphere's plasmon needs ε₁ near −3.5 and a small ε₂."]}, "run_times": {"this_property": ["r²SCAN single point with independent-particle optics (10 atoms, 360 k-points, 180-point k-mesh for the optics, 116 bands, k·p interpolation between the k-points): 50 s on 16 vCPUs (AMD EPYC)."]}}